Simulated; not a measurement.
{"formula": "Cu3Ag2Zn4", "space_group": "C2/m", "property": "Bader charges", "method": {"name": "r²SCAN, with Bader's analysis of the density", "program": "our DFT code", "known_error": "In our tests on over 100 crystals, our DFT code's and VASP's mean charges of an element differed by 0.01 e in the median, and by about 0.3 e at most, in perchlorates, where our DFT code's match a calculation with all the electrons."}, "notes": ["A Bader charge is not an oxidation state: in a salt it's usually smaller, and in an alloy it also counts how the atoms share the space.", "Our own script averages the atoms' charges, and gives any maximum of the density on a bond between two like atoms of a non-metal or metalloid to those atoms.", "Electrons between the atoms, as in an electride, count as an atom's unless the density has a maximum there."], "values": {"mean_charges_e": {"Cu": -0.07, "Ag": -0.32, "Zn": 0.22}, "mean_basin_volumes_Å3": {"Cu": 13.0, "Ag": 16.8, "Zn": 12.8}}, "structure": {"cell": {"a": 8.314, "b": 3.835, "c": 8.079, "beta": 106.18}, "sites": [["Cu", "2a", 0, 0, 0], ["Cu", "4i", 0.3399, 0, 0.4443], ["Ag", "4i", 0.3296, 0, 0.776], ["Zn", "4i", 0.0102, 0, 0.3451], ["Zn", "4i", 0.3368, 0, 0.1119]], "relaxed_in": "r²SCAN", "starting_structure": "a calculated one from the Alexandria database"}, "ground_state": {"method": "r²SCAN", "program": "our DFT code", "energy_above_hull_meV_per_atom": 69, "magnetic_order": "none"}, "run_times": {"this_property": ["Our DFT code, r²SCAN single point with Bader charges (9 atoms, 768 k-points): 13 s on 16 vCPUs (AMD EPYC)."]}}